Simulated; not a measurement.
{"series": "Capture at the levels of Zn_Y in bixbyite Y₂O₃", "what_changes": "the charge", "about": "These values are gathered from the members' own records, and the series may have further members that aren't given here. A pair of members is compared in the methods that have both. The methods disagree on it if two put it in opposite orders, each by more than any stated margin, and it's otherwise too close to tell if one is within that margin. Signs are counted likewise. A percentage is null where the mean size is within the margin. Agreement between methods doesn't show that they're right.", "quantities": [{"quantity": "the level above the valence band, in eV", "methods_and_checks": ["DFT, in supercells of 120 to 224 sites, with the screened hybrid HSE06, r²SCAN with 1/ε∞ of exact exchange (DD-r²SCAN), the middle-range hybrid HISS and plain r²SCAN. Each has its own band edges and its own curves, along the line between the two charges' minima. A small v is a vacancy. HSE06's levels passed their lab check, missing 55 measured ones, mostly in Si, Ge and GaN, by 0.13 eV on average (10% of the gap), while HISS's and r²SCAN's failed it. HSE06's differences within a host missed by 0.14 eV, nearly their own mean size, its only three in oxides were about 0.4 eV too shallow, and no gate oxide or silicon nitride was checked."], "members": [{"member": "(+1/0)", "note": "It lies on site 2 of Y's 2 kinds (6 O at a mean 2.28 Å in the crystal). Its own record has further notes. The search for starts, in HSE06 or r²SCAN, met a state well under its own lowest Zn_Y(+1), at this charge or another, in which the host had rearranged further or another defect had formed. That state wasn't taken as a start.", "HSE06": 0.82, "DD-r²SCAN": 1.58, "HISS": 1.39, "r²SCAN": 0.2}, {"member": "(0/-1)", "note": "It lies on site 2 of Y's 2 kinds (6 O at a mean 2.28 Å in the crystal). Its own record has further notes.", "HSE06": 1.07, "DD-r²SCAN": 1.85, "HISS": 1.65, "r²SCAN": 0.44}, {"member": "(-1/-2)", "note": "It lies on site 2 of Y's 2 kinds (6 O at a mean 2.28 Å in the crystal). -2 is never the stable charge. Its own record has further notes. In Zn_Y(-2), Zn has left its site. It's outside the gap in r²SCAN.", "HSE06": 5.54, "HISS": 6.27}, {"member": "(-2/-3)", "note": "It lies on site 2 of Y's 2 kinds (6 O at a mean 2.28 Å in the crystal). -2 is never the stable charge. Its own record has further notes. In Zn_Y(-2), Zn has left its site. In Zn_Y(-3), Zn has left its site.", "HSE06": 5.14, "DD-r²SCAN": 6.0, "HISS": 5.91, "r²SCAN": 4.39}], "agreement": {"margin": 0.03, "all methods": {"on_each_member's_sign": {"agree": 4, "disagree": 0}, "on_each_pair's_order": {"agree": 6, "disagree": 0}}, "HISS against HSE06": {"on_each_member's_sign": {"agree": 4, "disagree": 0}, "on_each_pair's_order": {"agree": 6, "disagree": 0}, "mean_difference": 0.662, "mean_absolute_difference_as_percent_of_the_mean_size": 21.1, "mean_absolute_difference_in_changes_between_members_as_percent_of_their_mean_size": 4.1}, "DD-r²SCAN against HSE06": {"on_each_member's_sign": {"disagree": 0}, "on_each_pair's_order": {"disagree": 0}, "mean_difference": 0.8, "mean_absolute_difference_as_percent_of_the_mean_size": 34.1, "mean_absolute_difference_in_changes_between_members_as_percent_of_their_mean_size": 2.3}, "r²SCAN against HSE06": {"on_each_member's_sign": {"disagree": 0}, "on_each_pair's_order": {"disagree": 0}, "mean_difference": -0.667, "mean_absolute_difference_as_percent_of_the_mean_size": 28.4}}}, {"quantity": "the mean of the two charges' relaxation energies, in eV", "methods_and_checks": ["DFT, in supercells of 120 to 224 sites, with the screened hybrid HSE06, r²SCAN with 1/ε∞ of exact exchange (DD-r²SCAN), the middle-range hybrid HISS and plain r²SCAN. Each has its own band edges and its own curves, along the line between the two charges' minima. A small v is a vacancy. These missed their lab check: 20 in HSE06, mostly in GaN, were too large by 0.17 eV on average (53% of their mean), as an offset and not a factor, though changes within a host were good to 28%."], "members": [{"member": "(+1/0)", "note": "It lies on site 2 of Y's 2 kinds (6 O at a mean 2.28 Å in the crystal). Its own record has further notes. r²SCAN's rests on an extended curve.", "HSE06": 1.09, "DD-r²SCAN": 1.27, "HISS": 1.33, "r²SCAN": 0.63}, {"member": "(0/-1)", "note": "It lies on site 2 of Y's 2 kinds (6 O at a mean 2.28 Å in the crystal). Its own record has further notes. r²SCAN's rests on an extended curve.", "HSE06": 1.11, "DD-r²SCAN": 1.28, "HISS": 1.33, "r²SCAN": 0.77}, {"member": "(-1/-2)", "note": "It lies on site 2 of Y's 2 kinds (6 O at a mean 2.28 Å in the crystal). -2 is never the stable charge. Its own record has further notes. In Zn_Y(-2), Zn has left its site. HSE06's and HISS's rest on an extended curve."}, {"member": "(-2/-3)", "note": "It lies on site 2 of Y's 2 kinds (6 O at a mean 2.28 Å in the crystal). -2 is never the stable charge. Its own record has further notes. In Zn_Y(-2), Zn has left its site. In Zn_Y(-3), Zn has left its site.", "HSE06": 1.39, "DD-r²SCAN": 1.46, "HISS": 1.49, "r²SCAN": 1.3}]}, {"quantity": "the classical barrier to capturing an electron, in eV, where the level is in the gap and the curves give one under 2.5", "methods_and_checks": ["DFT, in supercells of 120 to 224 sites, with the screened hybrid HSE06, r²SCAN with 1/ε∞ of exact exchange (DD-r²SCAN), the middle-range hybrid HISS and plain r²SCAN. Each has its own band edges and its own curves, along the line between the two charges' minima. A small v is a vacancy. These missed their lab check: half of 16 in HSE06 were 0.12 to 2.3 eV where the measured activation energy is under 0.09, so a high one doesn't show that the real capture is slow."], "members": [{"member": "(+1/0)", "note": "It lies on site 2 of Y's 2 kinds (6 O at a mean 2.28 Å in the crystal). Its own record has further notes. HSE06's is over 2.5."}, {"member": "(0/-1)", "note": "It lies on site 2 of Y's 2 kinds (6 O at a mean 2.28 Å in the crystal). Its own record has further notes."}, {"member": "(-1/-2)", "note": "It lies on site 2 of Y's 2 kinds (6 O at a mean 2.28 Å in the crystal). -2 is never the stable charge. Its own record has further notes. In Zn_Y(-2), Zn has left its site. HSE06's and HISS's rest on an extended curve."}, {"member": "(-2/-3)", "note": "It lies on site 2 of Y's 2 kinds (6 O at a mean 2.28 Å in the crystal). -2 is never the stable charge. Its own record has further notes. In Zn_Y(-2), Zn has left its site. In Zn_Y(-3), Zn has left its site.", "DD-r²SCAN": 0.08}]}, {"quantity": "the classical barrier to capturing a hole, in eV, where the level is in the gap and the curves give one under 2.5", "methods_and_checks": ["DFT, in supercells of 120 to 224 sites, with the screened hybrid HSE06, r²SCAN with 1/ε∞ of exact exchange (DD-r²SCAN), the middle-range hybrid HISS and plain r²SCAN. Each has its own band edges and its own curves, along the line between the two charges' minima. A small v is a vacancy. These missed their lab check: half of 16 in HSE06 were 0.12 to 2.3 eV where the measured activation energy is under 0.09, so a high one doesn't show that the real capture is slow."], "members": [{"member": "(+1/0)", "note": "It lies on site 2 of Y's 2 kinds (6 O at a mean 2.28 Å in the crystal). Its own record has further notes. DD-r²SCAN's, HISS's and r²SCAN's rest on an extended curve.", "HSE06": 0.01, "DD-r²SCAN": 0.04, "HISS": 0.0, "r²SCAN": 0.07}, {"member": "(0/-1)", "note": "It lies on site 2 of Y's 2 kinds (6 O at a mean 2.28 Å in the crystal). Its own record has further notes. HSE06's, DD-r²SCAN's, HISS's and r²SCAN's rest on an extended curve.", "HSE06": 0.0, "HISS": 0.03, "r²SCAN": 0.02}, {"member": "(-1/-2)", "note": "It lies on site 2 of Y's 2 kinds (6 O at a mean 2.28 Å in the crystal). -2 is never the stable charge. Its own record has further notes. In Zn_Y(-2), Zn has left its site. HSE06's is over 2.5."}, {"member": "(-2/-3)", "note": "It lies on site 2 of Y's 2 kinds (6 O at a mean 2.28 Å in the crystal). -2 is never the stable charge. Its own record has further notes. In Zn_Y(-2), Zn has left its site. In Zn_Y(-3), Zn has left its site. HSE06's is over 2.5."}]}]}